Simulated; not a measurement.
{"formula": "Sc6Ir7Al16", "space_group": "Fm-3m", "property": "magnetic ground state among collinear orders", "method": {"name": "r²SCAN", "program": "dft", "known_error": "On metals with no moment on V to Ni or in an f shell in our tests, it told rightly whether a magnet has a net moment or is an antiferromagnet in 4 of 7, gave moments to 7 of 18 that have no magnetic order, and made weak magnets' moments several times too large. Its competing phases and elements may have used one too. Put on one zero, their energies agreed within 0.13 meV per atom in nine of ten, but about one magnetic run in fifty ended in another state."}, "notes": ["The moments are spins alone, and a site's is that within a sphere whose radius is about 0.4 of its atom's shortest bond.", "The values with spin–orbit coupling rest on a further run, with no atom moved and the spins started along c. All the others leave it out.", "The polarisation is averaged over about 0.1 eV."], "caution": "Some of these results are doubtful; see the notes after them.", "structure": {"cell": {"a": 12.308}, "sites": [["Sc", "24e", 0.2921, 0, 0], ["Ir", "4a", 0, 0, 0], ["Ir", "24d", 0, 0.25, 0.25], ["Al", "32f", 0.12, 0.12, 0.12], ["Al", "32f", 0.3332, 0.3332, 0.3332]], "relaxed_in": "r²SCAN", "starting_structure": "a calculated one from the Materials Project"}, "values": {"magnetic_order": "ferromagnetic", "kind_of_order_is_decided_in_this_method": false, "net_moment_μB_per_formula_unit": 0.92, "magnetisation_T": 0.023, "site_moments_μB": {"Sc": 0.07}, "spin_polarisation_at_fermi_level_percent": 37, "with_spin_orbit": {"net_spin_moment_μB_per_formula_unit": 0.77}, "without_it_on_the_same_k_points": {"net_spin_moment_μB_per_formula_unit": 1.02}, "list_of_orders": [{"order": "parallel spins", "energy_meV_per_magnetic_atom": -3.2}, {"order": "no moments", "energy_meV_per_magnetic_atom": 0}]}, "ground_state": {"method": "r²SCAN", "program": "dft", "energy_above_hull_meV_per_atom": 6}, "notes_on_the_results": {"notes": ["By their coarse meshes of k-points, the list's energies can be several meV off.", "The magnetic order is undecided, since the lowest states are too close to rank with confidence. One of them has no moments, and the values are for another. DFT often gives a metal weak moments that the real one lacks, so this one's may not be real.", "This is the lowest state found from eight collinear starts. The list's distances and energies, per Sc, are from rougher runs with fewer k-points, on the structure relaxed from parallel spins. With the full k-points, and relaxed only where that promised a gain, the best other state lies 1.8 meV per Sc higher."]}}